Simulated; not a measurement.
{"formula": "V5SiB2", "space_group": "I4/mcm", "property": "surface energy and work function", "of": {"face": "(1 0 1)", "termination": "half a plane of V, with V at 0.16 Å and B at 0.58 Å beneath it as cut"}, "method": {"name": "r²SCAN on a slab", "program": "dft", "known_error": "In our r²SCAN tests, work functions were 0.2 eV too low on average and up to 0.7 (37 faces of 16 crystals), and five elements' mean surface energies within 21% of measurement; compounds' are untested."}, "notes": ["The surface stress is rough: in our test on one face of a metal, it went from 0.8 to 1.9 N/m with the mesh and the thickness.", "The cut leaves half of one plane on each side, and a face that ends in a whole plane can have very different values.", "The cut breaks 45.8 V–V (2.59 to 3.10 Å), 17.2 V–B (2.22 to 2.31 Å), 14.3 V–Si (2.45 to 2.67 Å) and 2.9 B–B (1.88 Å) bonds per nm², for the two new faces together.", "The slab is bare and stoichiometric. A learned potential (PET-OMat) chose its cut and starting positions, from which r²SCAN relaxed it. A reconstruction may have been missed, and no other thickness was tried."], "values": {"surface_energy_J_per_m2": 3.74, "work_function_eV": 3.71, "tensile_surface_stress_averaged_over_directions_N_per_m": 1.8, "outer_atoms_move_out_from_slab_middle_A": {"V": -0.14}}, "structure": {"cell": {"a": 5.754, "c": 10.697}, "sites": [["V", "4c", 0, 0, 0], ["V", "16l", 0.1696, 0.6696, 0.1372], ["Si", "4a", 0, 0, 0.25], ["B", "8h", 0.3847, 0.8847, 0]], "relaxed_in": "r²SCAN", "starting_structure": "a measured one from the Crystallography Open Database", "slab": {"atoms": 96, "thickness_A": 15.2, "surface_cell": {"a": 6.72, "b": 10.55, "gamma": 99.8}}}, "ground_state": {"method": "r²SCAN", "program": "dft", "energy_above_hull_meV_per_atom": 0, "magnetic_order": "none"}, "notes_on_the_results": {"notes": ["Another cut of this face gives 3.57 J/m², as the mean of its two sides.", "Another cut of this face gives 3.6 J/m², as the mean of its two sides."]}, "run_times": {"this_property": ["The learned potential PET-OMat, first guess at the structure, which DFT may not use (16 atoms): 14 s on 4 vCPUs (Intel Xeon).", "The learned potential PET-OMat, screening and relaxations of candidate slabs, 3 runs (at most 112 atoms): from 79 s (1 face) to 2.6 min (13 faces) on 16 vCPUs (AMD EPYC), summing to 5.4 min.", "r²SCAN relaxation in a fixed cell (32 atoms, 49 k-points, cell with vacuum, 5 steps): 35 s on 16 vCPUs (AMD EPYC).", "r²SCAN relaxation in a fixed cell (32 atoms, 49 k-points, cell with vacuum, 4 steps): 57 s on 4 vCPUs (Intel Xeon 6975P-C).", "r²SCAN single point, 3 runs: from 53 s (32 atoms, 100 k-points, cell with vacuum) to 81 s (16 atoms, 1,300 k-points) on 4 vCPUs, summing to 3.5 min.", "r²SCAN relaxation in a fixed cell, 5 runs (cell with vacuum): from 45 s (48 atoms, 36 k-points, 5 steps) to 6.2 min (96 atoms, 21 k-points, 8 steps) on 16 vCPUs, summing to 14 min.", "r²SCAN single point, 10 runs: from 23 s (16 atoms, 1,296 k-points) to 8.7 min (96 atoms, 50 k-points, cell with vacuum) on 16 vCPUs, summing to 21 min.", "Together these used 11 vCPU-hours.", "These runs were for 7 cuts of its faces together."]}}